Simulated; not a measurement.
{"formula": "MgZrAu4", "space_group": "Cmmm", "property": "electric field gradients and quadrupole couplings", "method": {"name": "r²SCAN", "program": "dft", "known_error": "These runs use's own PAW data, which differ from the ground state's."}, "notes": ["The gradients are for atoms at rest. Vzz is the tensor's principal value of largest size. A coupling is the size of eQVzz/h, for the isotope's tabulated quadrupole moment Q (Stone, IAEA, INDC(NDS)-0833, 2021). A site's number counts its element's sites in the structure's order.", "Spin–orbit coupling is left out, which can move the gradients at and beside Au. In our tests it moved some heavy elements' by next to nothing, and Bi's in Bi₂Se₃ by over half."], "caution": "Some of these results are doubtful; see the notes after them.", "structure": {"cell": {"a": 4.976, "b": 8.74, "c": 5.001}, "sites": [["Mg", "2a", 0, 0, 0], ["Zr", "2c", 0.5, 0, 0.5], ["Au", "4i", 0, 0.3364, 0], ["Au", "4j", 0, 0.1639, 0.5]], "relaxed_in": "r²SCAN", "starting_structure": "a guess, made by putting other elements into another crystal's structure, and relaxing or resizing it with learned potentials"}, "values": {"sites": {"Mg": {"Vzz_1e21_V_per_m2": 0.3, "asymmetry": 0.22, "isotope": "25Mg", "quadrupole_coupling_size_MHz": 1.44, "highest_NQR_line_MHz": 0.428}, "Zr": {"Vzz_1e21_V_per_m2": -3.41, "asymmetry": 0.66, "isotope": "91Zr", "quadrupole_coupling_size_MHz": 14.5, "highest_NQR_line_MHz": 4.06}, "Au1": {"Vzz_1e21_V_per_m2": -11.3, "asymmetry": 0.31, "Vzz_axis": "along b (along its bonds to Au and Mg)", "isotope": "197Au", "quadrupole_coupling_size_MHz": 149, "highest_NQR_line_MHz": 75.7}, "Au2": {"Vzz_1e21_V_per_m2": -16.4, "asymmetry": 0.18, "Vzz_axis": "along b (along its bonds to Au and Zr)", "isotope": "197Au", "quadrupole_coupling_size_MHz": 217, "highest_NQR_line_MHz": 109}}}, "ground_state": {"method": "r²SCAN", "program": "dft", "energy_above_hull_meV_per_atom": 0, "magnetic_order": "none"}, "notes_on_the_results": {"notes": ["By Löwdin's projections in the DFT code, Au1's d orbitals hold 9.71 electrons, and dxy + dx²−y² − (dxz + dyz)/2 − dz² is 0.00, with z along the axis of Vzz; Au2's d orbitals hold 9.65 electrons, and dxy + dx²−y² − (dxz + dyz)/2 − dz² is +0.04, with z along the axis of Vzz. These counts move charge from anions to cations, so they compare only between sites with like neighbours, and to about 0.03 electron. A positive imbalance makes Vzz more positive, but uneven p orbitals, which aren't counted, often outweigh it.", "The gradient at Au1 and Au2 is less sure than the known error says. Those of linear gold(I) were 11 to 38% too small, and those of square-planar gold(III) up to 1.9 mm/s off, most of all where the measured one is near zero.", "At Mg and Zr, a coarser mesh of k-points may change the gradient by up to a quarter, or by 0.04 × 10²¹ V/m² where it is small.", "The remaining notes are on the crystal's structure and ground state.", "Learned potentials relaxed some other structures of this formula and put them higher, and DFT didn't calculate them, so one may still be lower."]}, "run_times": {"this_property": ["r²SCAN single point with electric field gradients (6 atoms, 3,888 k-points): 2.7 min on 4 vCPUs (Intel Xeon).", "r²SCAN single point with electric field gradients on a coarser k-mesh as a check (6 atoms, 1,944 k-points): 24 s on 4 vCPUs (Intel Xeon).", "r²SCAN single point (6 atoms, 800 k-points): 23 s on 4 vCPUs (AMD EPYC).", "Together these used 14 vCPU-minutes."]}}